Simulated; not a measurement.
{"material": "amorphous Ge₁₅Sb₁₂Se₄₇Te₂₆", "nominal_atomic_percent": {"Ge": 15.0, "Sb": 12.0, "Se": 47.0, "Te": 26.0}, "how_its_cells_were_made": "A learned potential (a NEP) cooled 6 melts of about 100 atoms (starting temperature 1200 K) at 0.7 K/ps, under 0.3 GPa, and another, PET-MAD, annealed them. VASP, in r²SCAN+rVV10 without spin, then relaxed each glass's atoms and volume at 0 K. The melts were cooled under a load, which was chosen to bring six trial glasses near their measured densities. So fast a quench leaves more disorder than a real glass has, and the composition may really crystallise or unmix.", "cell": "Number 5 of 6. One cell's values scatter about the glass's.", "atoms_in_the_cell": {"Ge": 15, "Sb": 12, "Se": 47, "Te": 26}, "structure": {"method": "A learned potential's quench, last relaxed in r²SCAN+rVV10 by our DFT code.", "cubic_cell_side_angstrom": 14.644, "positions_angstrom": {"Ge": [[13.07, 0.96, 11.64], [9.6, 14.4, 0.4], [6.74, 1.05, 13.37], [2.0, 10.28, 13.86], [4.08, 9.44, 2.35], [5.04, 11.68, 10.44], [13.97, 13.86, 8.62], [10.28, 4.96, 2.47], [8.3, 0.13, 5.4], [8.48, 5.98, 10.52], [12.47, 2.61, 0.26], [8.08, 12.79, 11.96], [5.49, 4.3, 12.53], [0.03, 5.18, 4.06], [7.74, 12.7, 8.28]], "Sb": [[3.52, 3.59, 4.19], [1.94, 4.13, 13.52], [11.29, 8.67, 9.8], [13.93, 10.51, 7.39], [6.1, 4.18, 1.71], [0.76, 9.13, 3.75], [0.9, 7.41, 12.2], [12.18, 2.57, 8.09], [8.86, 12.66, 3.71], [13.78, 11.16, 11.3], [10.46, 7.9, 14.56], [7.55, 5.09, 6.63]], "Se": [[12.2, 4.86, 1.02], [2.51, 12.44, 12.92], [8.36, 9.04, 13.49], [0.37, 0.54, 10.33], [5.64, 6.3, 7.95], [8.93, 11.69, 10.06], [9.49, 2.22, 5.14], [1.62, 4.28, 2.53], [9.17, 4.68, 8.65], [9.76, 12.47, 13.63], [7.93, 11.1, 6.58], [5.51, 13.33, 8.78], [5.99, 11.89, 12.63], [8.71, 8.29, 10.17], [7.27, 0.02, 0.79], [7.45, 3.33, 13.44], [5.53, 9.5, 9.72], [14.47, 9.18, 9.62], [12.25, 12.53, 9.48], [2.72, 11.13, 1.35], [11.49, 10.07, 11.98], [5.63, 8.35, 0.97], [1.4, 5.35, 6.01], [14.43, 3.5, 8.99], [13.61, 3.02, 12.83], [12.93, 3.65, 4.54], [10.72, 14.0, 2.45], [8.79, 6.4, 1.35], [7.93, 0.44, 11.45], [4.45, 2.22, 2.18], [13.72, 7.23, 3.25], [13.03, 0.46, 6.84], [2.67, 12.09, 10.61], [4.41, 0.85, 13.34], [10.39, 1.77, 14.0], [6.17, 6.11, 11.19], [3.18, 8.59, 12.8], [9.1, 14.56, 7.65], [11.2, 1.52, 10.28], [1.01, 12.48, 7.63], [2.76, 7.63, 3.0], [14.38, 9.68, 13.83], [0.85, 8.69, 6.39], [2.21, 5.27, 11.23], [5.44, 5.47, 3.84], [0.56, 6.12, 14.43], [4.31, 5.32, 14.35]], "Te": [[14.28, 5.77, 7.84], [3.8, 3.4, 7.87], [12.31, 6.22, 10.82], [6.43, 2.46, 7.77], [10.99, 5.52, 4.95], [5.2, 10.75, 4.34], [4.93, 13.29, 3.23], [13.8, 1.19, 1.98], [5.74, 0.64, 5.62], [4.15, 2.37, 11.32], [3.4, 9.2, 8.28], [2.56, 0.94, 7.56], [2.15, 13.4, 3.85], [0.55, 14.45, 14.64], [13.19, 10.89, 1.9], [10.22, 5.32, 12.36], [4.6, 7.87, 6.18], [1.56, 1.15, 4.95], [10.59, 11.71, 5.87], [12.9, 13.6, 13.42], [8.89, 2.72, 2.69], [13.16, 12.22, 4.39], [10.48, 10.01, 1.94], [7.49, 10.14, 1.0], [11.11, 8.94, 5.61], [8.72, 7.63, 5.16]]}}, "density": {"method": "The volume that VASP's r²SCAN+rVV10 gave after the learned potential's quench.", "known_error": "It was about 4% under the measured density in 32 chalcogenide glasses and films.", "g_per_cm3": 5.07}, "thermal_conductivity": {"method": "Calculated by the harmonic theory of Allen and Feldman, in r²SCAN+rVV10 without spin, by our plane-wave PAW DFT code. That relaxed the cell's atoms again at its volume, to 0.003 eV/Å, and found its force constants by perturbation theory, at 300 eV and Γ. They were interpolated to 4×4×4 wavevectors, with the long-ranged forces of the Born charges. A mode's diffusivity sums its couplings to the others by the heat flux, and we gave that sum's delta function a Gaussian's standard deviation of 0.33 meV, which is four spacings of the lower half of the modes. The modes have Bose–Einstein statistics, and the structure is frozen at every temperature. Anharmonicity, the long free paths of sound waves, any electrons' heat and a film's interfaces are left out.", "known_error": "It usually reads low, and it failed its check on changes. For about 35 chalcogenide glasses and films at room temperature, it gave a median of about 0.75 of the measured value, and 0.6 to 1.15 for eight in ten. Most bulk selenides read about 0.7, as did Ge₂Sb₂Te₅, the best-measured film, while one laboratory's films and two Te-rich glasses mostly read high. It followed the changes among bulk Ge–Ga–Se glasses, but among like tellurides it did worse than assuming none. Other temperatures are unchecked, and many such glasses soften or crystallise below 600 K.", "at_300_k_w_per_m_k": 0.151, "along_x_y_and_z_at_300_k_w_per_m_k": [0.142, 0.15, 0.162], "by_temperature_w_per_m_k": {"100 K": 0.14, "150 K": 0.147, "200 K": 0.149, "250 K": 0.15, "300 K": 0.151, "400 K": 0.152, "500 K": 0.152, "600 K": 0.153}}, "dielectric_response": {"method": "Perturbation theory in r²SCAN+rVV10 by our DFT code, on one shifted k-point, with the ions' part from the harmonic modes at Γ. One soft mode can dominate that part in a cell.", "known_error": "These weren't checked against measurements, and defect levels in a quenched cell's gap can inflate them. In 99 chalcogenide cells the electronic constant was a median 6% above that of a method in VASP, and the static one 9%. In this cell, the program warned that the k-points may be too few for this response.", "electronic_dielectric_constant": 10.9, "static_dielectric_constant": 23.0, "mean_born_charges_e": {"Ge": 2.66, "Sb": 3.13, "Se": -1.68, "Te": 0.06}}, "run_times": ["r²SCAN+rVV10 relaxation, perturbation theory with a field and Allen–Feldman sums in our DFT code (100 atoms): 912 s on 16 vCPUs (AMD EPYC)."]}